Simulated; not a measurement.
{"series": "GaN with 4 X on cation sites and 4 Ge on cation sites, in a cell of 48 formula units, stress-free", "what_changes": "the element X", "about": "These values are gathered from the members' own records, and the series may have further members that aren't given here. A pair of members is compared in the methods that have both. The methods disagree on it if two put it in opposite orders, each by more than any stated margin, and it's otherwise too close to tell if one is within that margin. Signs are counted likewise. A percentage is null where the mean size is within the margin. Agreement between methods doesn't show that they're right.", "quantities": [{"quantity": "the rock salt phase's energy over the wurtzite phase's, in meV per formula unit", "methods_and_checks": ["DFT, from structures that the learned potential PET-MAD proposed. Each semilocal functional has its own relaxations, and any other method is a single point on those of r²SCAN+rVV10. Rock salt's cations are always quasi-random. The nearest checks against measurements follow, for r²SCAN+rVV10. The dopant's share past which rock salt is lower than wurtzite, against where it first appears in films: 33% off on 4 values (mark 25%). This missed our marks. It's 49% against 35 to 40% in AlScN, 37% against 58% in ZnMgO, and 19% against 30% in AlCrN."], "members": [{"member": "Be", "r²SCAN+rVV10": 873.7, "r²SCAN": 921.1, "PBEsol": 831.4, "LDA": 850.2, "HSE06": 926.3}, {"member": "Mg", "r²SCAN+rVV10": 756.9, "r²SCAN": 811.4, "PBEsol": 720.7, "LDA": 733.8, "HSE06": 820.4}, {"member": "Ca", "r²SCAN+rVV10": 702.3, "r²SCAN": 756.7, "PBEsol": 661.5, "LDA": 670.9, "HSE06": 774.0}, {"member": "Sr", "note": "No value, as the rock salt phase distorted past our own limit of 0.40 Å rms."}, {"member": "Zn", "r²SCAN+rVV10": 834.5, "r²SCAN": 889.6, "PBEsol": 801.7, "LDA": 820.2, "HSE06": 897.1}], "agreement": {"margin": 2.0, "all methods": {"on_each_member's_sign": {"agree": 4, "disagree": 0}, "on_each_pair's_order": {"agree": 6, "disagree": 0}}, "r²SCAN against r²SCAN+rVV10": {"on_each_member's_sign": {"agree": 4, "disagree": 0}, "on_each_pair's_order": {"agree": 6, "disagree": 0}, "mean_difference": 52.9, "mean_absolute_difference_as_percent_of_the_mean_size": 6.7, "mean_absolute_difference_in_changes_between_members_as_percent_of_their_mean_size": 3.9}, "PBEsol against r²SCAN+rVV10": {"on_each_member's_sign": {"agree": 4, "disagree": 0}, "on_each_pair's_order": {"agree": 6, "disagree": 0}, "mean_difference": -38.0, "mean_absolute_difference_as_percent_of_the_mean_size": 4.8, "mean_absolute_difference_in_changes_between_members_as_percent_of_their_mean_size": 5.6}, "LDA against r²SCAN+rVV10": {"on_each_member's_sign": {"agree": 4, "disagree": 0}, "on_each_pair's_order": {"agree": 6, "disagree": 0}, "mean_difference": -23.1, "mean_absolute_difference_as_percent_of_the_mean_size": 2.9, "mean_absolute_difference_in_changes_between_members_as_percent_of_their_mean_size": 8.7}, "HSE06 against r²SCAN+rVV10": {"on_each_member's_sign": {"agree": 4, "disagree": 0}, "on_each_pair's_order": {"agree": 6, "disagree": 0}, "mean_difference": 62.6, "mean_absolute_difference_as_percent_of_the_mean_size": 7.9, "mean_absolute_difference_in_changes_between_members_as_percent_of_their_mean_size": 9.8}}}, {"quantity": "the wurtzite phase's gap, in eV", "methods_and_checks": ["DFT, from structures that the learned potential PET-MAD proposed. Each semilocal functional has its own relaxations, and any other method is a single point on those of r²SCAN+rVV10. The gap counts a defect's level. The nearest checks against measurements follow. The HSE06 gap, against AlScN, AlBN, AlYN and ZnMgO films: 12% off on 13 values (mark 10%); the changes are 39% off; 7 of 8 go the right way. This missed our marks."], "members": [{"member": "Be", "r²SCAN+rVV10": 2.17, "r²SCAN": 2.16, "PBEsol": 1.69, "LDA": 1.9, "HSE06": 3.05}, {"member": "Mg", "r²SCAN+rVV10": 1.98, "r²SCAN": 1.98, "PBEsol": 1.51, "LDA": 1.71, "HSE06": 2.88}, {"member": "Ca", "r²SCAN+rVV10": 1.77, "r²SCAN": 1.76, "PBEsol": 1.32, "LDA": 1.52, "HSE06": 2.69}, {"member": "Sr", "r²SCAN+rVV10": 1.48, "r²SCAN": 1.46, "PBEsol": 1.05, "LDA": 1.24, "HSE06": 2.4}, {"member": "Zn", "r²SCAN+rVV10": 1.73, "r²SCAN": 1.73, "PBEsol": 1.28, "LDA": 1.49, "HSE06": 2.66}], "agreement": {"margin": 0.03, "all methods": {"on_each_member's_sign": {"agree": 5, "disagree": 0}, "on_each_pair's_order": {"agree": 9, "disagree": 0, "too_close_to_tell": 1}}, "r²SCAN against r²SCAN+rVV10": {"on_each_member's_sign": {"agree": 5, "disagree": 0}, "on_each_pair's_order": {"agree": 9, "disagree": 0, "too_close_to_tell": 1}, "mean_difference": -0.008, "mean_absolute_difference_as_percent_of_the_mean_size": 0.4, "mean_absolute_difference_in_changes_between_members_as_percent_of_their_mean_size": 3.1}, "PBEsol against r²SCAN+rVV10": {"on_each_member's_sign": {"agree": 5, "disagree": 0}, "on_each_pair's_order": {"agree": 10, "disagree": 0}, "mean_difference": -0.456, "mean_absolute_difference_as_percent_of_the_mean_size": 25.0, "mean_absolute_difference_in_changes_between_members_as_percent_of_their_mean_size": 7.4}, "LDA against r²SCAN+rVV10": {"on_each_member's_sign": {"agree": 5, "disagree": 0}, "on_each_pair's_order": {"agree": 9, "disagree": 0, "too_close_to_tell": 1}, "mean_difference": -0.254, "mean_absolute_difference_as_percent_of_the_mean_size": 13.9, "mean_absolute_difference_in_changes_between_members_as_percent_of_their_mean_size": 5.5}, "HSE06 against r²SCAN+rVV10": {"on_each_member's_sign": {"agree": 5, "disagree": 0}, "on_each_pair's_order": {"agree": 9, "disagree": 0, "too_close_to_tell": 1}, "mean_difference": 0.91, "mean_absolute_difference_as_percent_of_the_mean_size": 49.8, "mean_absolute_difference_in_changes_between_members_as_percent_of_their_mean_size": 7.4}}}, {"quantity": "the barrier to uniform reversal by the layered hexagonal structure, in meV per formula unit", "methods_and_checks": ["DFT, from structures that the learned potential PET-MAD proposed. Each semilocal functional has its own relaxations, and any other method is a single point on those of r²SCAN+rVV10. A barrier is its top over the starting state, so it leaves out the larger climb from any lower structure on the way. Barriers have no measured values. The nearest checks against measurements follow, for r²SCAN+rVV10. The steepest slope of a uniform reversal's energy against its polarisation, in stress-free cells, against alloy films' coercive fields: 4.0 times as large on 9 values (mark 50%). This missed our marks. In clamped AlScN it's 6 times. Films switch by nuclei and moving walls. That slope's relative changes, against those of coercive fields: the changes are 39% off; 12 of 14 go the right way. This met our marks."], "members": [{"member": "Be", "r²SCAN+rVV10": 453.5, "r²SCAN": 456.8, "PBEsol": 431.4, "LDA": 448.2, "HSE06": 451.6}, {"member": "Mg", "r²SCAN+rVV10": 434.2, "r²SCAN": 441.9, "PBEsol": 411.7, "LDA": 425.9, "HSE06": 437.8}, {"member": "Ca", "r²SCAN+rVV10": 421.7, "r²SCAN": 430.8, "PBEsol": 394.6, "LDA": 406.4, "HSE06": 430.1}, {"member": "Sr", "r²SCAN+rVV10": 455.2, "r²SCAN": 462.3, "PBEsol": 422.3, "LDA": 437.7, "HSE06": 461.4}, {"member": "Zn", "r²SCAN+rVV10": 455.0, "r²SCAN": 461.2, "PBEsol": 431.2, "LDA": 448.1, "HSE06": 456.6}], "agreement": {"margin": 2.0, "all methods": {"on_each_member's_sign": {"agree": 5, "disagree": 0}, "on_each_pair's_order": {"agree": 7, "disagree": 2, "too_close_to_tell": 1}}, "r²SCAN against r²SCAN+rVV10": {"on_each_member's_sign": {"agree": 5, "disagree": 0}, "on_each_pair's_order": {"agree": 7, "disagree": 0, "too_close_to_tell": 3}, "mean_difference": 6.68, "mean_absolute_difference_as_percent_of_the_mean_size": 1.5, "mean_absolute_difference_in_changes_between_members_as_percent_of_their_mean_size": 14.9}, "PBEsol against r²SCAN+rVV10": {"on_each_member's_sign": {"agree": 5, "disagree": 0}, "on_each_pair's_order": {"agree": 7, "disagree": 0, "too_close_to_tell": 3}, "mean_difference": -25.7, "mean_absolute_difference_as_percent_of_the_mean_size": 5.8, "mean_absolute_difference_in_changes_between_members_as_percent_of_their_mean_size": 29.8}, "LDA against r²SCAN+rVV10": {"on_each_member's_sign": {"agree": 5, "disagree": 0}, "on_each_pair's_order": {"agree": 7, "disagree": 0, "too_close_to_tell": 3}, "mean_difference": -10.7, "mean_absolute_difference_as_percent_of_the_mean_size": 2.4, "mean_absolute_difference_in_changes_between_members_as_percent_of_their_mean_size": 37.4}, "HSE06 against r²SCAN+rVV10": {"on_each_member's_sign": {"agree": 5, "disagree": 0}, "on_each_pair's_order": {"agree": 7, "disagree": 0, "too_close_to_tell": 3}, "mean_difference": 3.58, "mean_absolute_difference_as_percent_of_the_mean_size": 1.0, "mean_absolute_difference_in_changes_between_members_as_percent_of_their_mean_size": 28.7}}}, {"quantity": "the barrier on the lowest free path found, in meV per formula unit", "methods_and_checks": ["DFT, from structures that the learned potential PET-MAD proposed. Each semilocal functional has its own relaxations, and any other method is a single point on those of r²SCAN+rVV10. A barrier is its top over the starting state, so it leaves out the larger climb from any lower structure on the way. On a free path the rows of atoms needn't reverse in step, so its barrier depends on the cell's size. The main method is r²SCAN+rVV10. The other methods have only the saddle that is highest in the main one. Barriers have no measured values. The nearest checks against measurements follow, for r²SCAN+rVV10. The steepest slope of a uniform reversal's energy against its polarisation, in stress-free cells, against alloy films' coercive fields: 4.0 times as large on 9 values (mark 50%). This missed our marks. In clamped AlScN it's 6 times. Films switch by nuclei and moving walls. That slope's relative changes, against those of coercive fields: the changes are 39% off; 12 of 14 go the right way. This met our marks."], "members": [{"member": "Be", "r²SCAN+rVV10": 110.7, "r²SCAN": 104.6, "PBEsol": 104.4, "LDA": 111.7, "HSE06": 101.0}, {"member": "Mg", "r²SCAN+rVV10": 111.0, "r²SCAN": 105.3, "PBEsol": 104.0, "LDA": 110.9, "HSE06": 101.9}, {"member": "Ca", "r²SCAN+rVV10": 95.3, "r²SCAN": 89.8, "PBEsol": 88.1, "LDA": 94.4, "HSE06": 86.3}, {"member": "Sr", "r²SCAN+rVV10": 89.2, "r²SCAN": 84.0, "PBEsol": 83.6, "LDA": 89.5, "HSE06": 81.1}, {"member": "Zn", "r²SCAN+rVV10": 114.0, "r²SCAN": 107.9, "PBEsol": 106.7, "LDA": 114.4, "HSE06": 104.2}], "agreement": {"margin": 2.0, "all methods": {"on_each_member's_sign": {"agree": 5, "disagree": 0}, "on_each_pair's_order": {"agree": 9, "disagree": 0, "too_close_to_tell": 1}}, "r²SCAN against r²SCAN+rVV10": {"on_each_member's_sign": {"agree": 5, "disagree": 0}, "on_each_pair's_order": {"agree": 9, "disagree": 0, "too_close_to_tell": 1}, "mean_difference": -5.72, "mean_absolute_difference_as_percent_of_the_mean_size": 5.5, "mean_absolute_difference_in_changes_between_members_as_percent_of_their_mean_size": 3.7}, "PBEsol against r²SCAN+rVV10": {"on_each_member's_sign": {"agree": 5, "disagree": 0}, "on_each_pair's_order": {"agree": 9, "disagree": 0, "too_close_to_tell": 1}, "mean_difference": -6.68, "mean_absolute_difference_as_percent_of_the_mean_size": 6.4, "mean_absolute_difference_in_changes_between_members_as_percent_of_their_mean_size": 6.6}, "LDA against r²SCAN+rVV10": {"on_each_member's_sign": {"agree": 5, "disagree": 0}, "on_each_pair's_order": {"agree": 9, "disagree": 0, "too_close_to_tell": 1}, "mean_difference": 0.14, "mean_absolute_difference_as_percent_of_the_mean_size": 0.5, "mean_absolute_difference_in_changes_between_members_as_percent_of_their_mean_size": 6.6}, "HSE06 against r²SCAN+rVV10": {"on_each_member's_sign": {"agree": 5, "disagree": 0}, "on_each_pair's_order": {"agree": 9, "disagree": 0, "too_close_to_tell": 1}, "mean_difference": -9.14, "mean_absolute_difference_as_percent_of_the_mean_size": 8.8, "mean_absolute_difference_in_changes_between_members_as_percent_of_their_mean_size": 6.3}}}, {"quantity": "the polarisation that reverses by the layered hexagonal structure, in μC/cm²", "methods_and_checks": ["DFT, from structures that the learned potential PET-MAD proposed. Each semilocal functional has its own relaxations, and any other method is a single point on those of r²SCAN+rVV10. The nearest checks against measurements follow, for r²SCAN+rVV10. The polarisation, against the remanent one of AlScN, AlBN, AlYN, AlGdN, GaScN and ZnMgO films: 7% off on 15 values (mark 10%); the changes are 37% off; 6 of 6 go the right way. This met our marks."], "members": [{"member": "Be", "r²SCAN+rVV10": 136.7, "r²SCAN": 136.0, "PBEsol": 136.3, "LDA": 139.1}, {"member": "Mg", "r²SCAN+rVV10": 133.4, "r²SCAN": 132.7, "PBEsol": 132.9, "LDA": 135.7}, {"member": "Ca", "r²SCAN+rVV10": 130.9, "r²SCAN": 130.2, "PBEsol": 130.4, "LDA": 133.1}, {"member": "Sr", "r²SCAN+rVV10": 129.7, "r²SCAN": 129.1, "PBEsol": 129.2, "LDA": 131.8}, {"member": "Zn", "r²SCAN+rVV10": 134.2, "r²SCAN": 133.5, "PBEsol": 133.8, "LDA": 136.6}], "agreement": {"margin": 0.3, "all methods": {"on_each_member's_sign": {"agree": 5, "disagree": 0}, "on_each_pair's_order": {"agree": 10, "disagree": 0}}, "r²SCAN against r²SCAN+rVV10": {"on_each_member's_sign": {"agree": 5, "disagree": 0}, "on_each_pair's_order": {"agree": 10, "disagree": 0}, "mean_difference": -0.68, "mean_absolute_difference_as_percent_of_the_mean_size": 0.5, "mean_absolute_difference_in_changes_between_members_as_percent_of_their_mean_size": 1.2}, "PBEsol against r²SCAN+rVV10": {"on_each_member's_sign": {"agree": 5, "disagree": 0}, "on_each_pair's_order": {"agree": 10, "disagree": 0}, "mean_difference": -0.46, "mean_absolute_difference_as_percent_of_the_mean_size": 0.3, "mean_absolute_difference_in_changes_between_members_as_percent_of_their_mean_size": 1.7}, "LDA against r²SCAN+rVV10": {"on_each_member's_sign": {"agree": 5, "disagree": 0}, "on_each_pair's_order": {"agree": 10, "disagree": 0}, "mean_difference": 2.28, "mean_absolute_difference_as_percent_of_the_mean_size": 1.7, "mean_absolute_difference_in_changes_between_members_as_percent_of_their_mean_size": 4.6}}}]}